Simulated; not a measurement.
{"formula": "LiBeN", "space_group": "P2_1/c", "property": "lattice thermal conductivity", "of": {"temperature_K": 300}, "method": {"name": "the phonons' Boltzmann equation with three-phonon, four-phonon and isotope scattering, and wave-like tunnelling between branches, on forces from r²SCAN", "program": "The DFT code, phono3py 4.13 and FourPhonon 1.3, with our own scripts for the force constants", "known_error": "In our test of r²SCAN near 300 K on 44 crystals that are bonded in three dimensions, it lay typically 13% above single crystals' measured values and 50% above polycrystals', and one in ten was off by a factor of 2."}, "notes": ["The conductivity is a mean over directions, for the perfect lattice as it is at 0 K, whether or not that survives to this temperature.", "The force constants were fitted to the forces in 118 randomly displaced supercells, with Born charges found by perturbation theory with r²SCAN.", "The strongest bonds set the cubic forces' share, which says little of a loosely held atom.", "The carriers' medians are weighted by the heat that each mode carries, and that of the free path needn't be the product of the other two. These medians follow whichever modes still carry the heat, so more scattering can raise them.", "The carriers' speed along a direction is only its part that way, and the figures that name no direction are of the mean.", "Branches are counted from the lowest at each wavevector.", "The phonons' mesh has 693 wavevectors, and a listed mode's share of the heat is that of all its equivalent wavevectors together. The modes nearest Γ also stand for the longer waves that the mesh misses, so their shares, and those of the lowest frequencies, depend on the mesh.", "Tunnelling between branches is in the conductivity, and is left out of the shares of the heat and of the medians.", "The crystal is taken as perfectly ordered, and any mixing of its elements on one kind of site, as in a solid solution, would usually lower the conductivity, and greatly if their masses differ widely.", "Wavevectors q are in the reciprocal axes of the conventional cell.", "The remaining notes are on the crystal's structure and ground state.", "The gap in r²SCAN is typically 20 to 30% too narrow, by our tests."], "caution": "The crystal's structure or ground state is in some doubt; see the notes after the results.", "values": {"conductivity_W_per_m_K": 17, "conductivity_by_axis_W_per_m_K": {"a": 16, "b": 15, "c": 26}, "principal_conductivities_W_per_m_K": [9.8, 15, 26], "isotopically_pure_conductivity_W_per_m_K": 18, "conductivity_in_100_nm_grains_W_per_m_K": 12, "conductivity_by_axis_within_one_100_nm_grain_W_per_m_K": {"a": 11, "b": 11, "c": 19}, "frequency_below_which_heat_is_carried_in_100_nm_grains_cm-1": {"50%": 180, "90%": 493}, "percent_of_heat_by_the_lowest_three_branches_in_100_nm_grains": 74, "lattice_thermal_diffusivity_mm2_per_s": 5.8, "isochoric_heat_capacity_MJ_per_m3_K": 2.93, "heat_carriers": {"median_free_path_nm": 28, "median_speed_km_per_s": 5.4, "median_lifetime_ps": 4.2, "percent_of_heat_capacity_that_carries_half_the_heat": 1.6}, "heat_carriers_along_the_best_direction": {"median_speed_km_per_s": 5.0, "median_lifetime_ps": 3.9, "percent_of_heat_capacity_that_carries_half_the_heat": 1.0}, "heat_carriers_along_the_worst_direction": {"median_speed_km_per_s": 3.2, "median_lifetime_ps": 5.1, "percent_of_heat_capacity_that_carries_half_the_heat": 0.85}, "frequency_below_which_heat_is_carried_cm-1": {"50%": 150, "90%": 405}, "percent_of_heat_by_frequency_cm-1": {"0 to 100": 26, "100 to 200": 43, "200 to 300": 15, "300 to 400": 5, "400 to 500": 3, "500 to 600": 4, "over 600": 3}, "percent_of_heat_by_branch": {"1": 28, "2": 25, "3": 28, "4": 3, "5": 1, "6": 1, "7 to 36": 15}, "modes_that_carry_the_most_heat": [{"branch": 3, "at": "q = (1/11, 0, −1/7)", "equivalent_wavevectors": 2, "frequency_cm-1": 114, "speed_km_per_s": 13, "lifetime_ps": 9.9, "percent_of_heat": 2.3}, {"branch": 3, "at": "q = (1/11, 1/9, −1/7)", "equivalent_wavevectors": 4, "frequency_cm-1": 142, "speed_km_per_s": 12, "lifetime_ps": 6.8, "percent_of_heat": 2.1}, {"branch": 3, "at": "q = (2/11, 0, −1/7)", "equivalent_wavevectors": 2, "frequency_cm-1": 130, "speed_km_per_s": 12, "lifetime_ps": 13, "percent_of_heat": 1.9}, {"branch": 1, "at": "q = (1/11, 0, 0)", "equivalent_wavevectors": 2, "frequency_cm-1": 41, "speed_km_per_s": 5.3, "lifetime_ps": 51, "percent_of_heat": 1.8}, {"branch": 2, "at": "q = (1/11, 1/9, 0)", "equivalent_wavevectors": 4, "frequency_cm-1": 76, "speed_km_per_s": 6.8, "lifetime_ps": 18, "percent_of_heat": 1.8}, {"branch": 3, "at": "q = (0, 1/9, 0)", "equivalent_wavevectors": 2, "frequency_cm-1": 70, "speed_km_per_s": 8.7, "lifetime_ps": 19, "percent_of_heat": 1.8}, {"branch": 2, "at": "q = (0, 1/9, 0)", "equivalent_wavevectors": 2, "frequency_cm-1": 63, "speed_km_per_s": 7.9, "lifetime_ps": 20, "percent_of_heat": 1.6}, {"branch": 1, "at": "q = (1/11, 1/9, 0)", "equivalent_wavevectors": 4, "frequency_cm-1": 52, "speed_km_per_s": 5.0, "lifetime_ps": 28, "percent_of_heat": 1.6}], "heat_capacity_weighted_anharmonic_linewidth_percent_of_frequency": 0.98, "cubic_forces_at_classical_thermal_displacements_percent_of_harmonic": 15, "four_phonon_percent_of_heat_carrying_phonons_scattering": 6, "tunnelling_percent_of_conductivity": 3}, "structure": {"cell": {"a": 4.518, "b": 4.722, "c": 5.777, "beta": 125.09}, "sites": [["Li", "4e", 0.1763, 0.042, 0.4119], ["Be", "4e", 0.4189, 0.6073, 0.6071], ["N", "4e", 0.3482, 0.6958, 0.3001]], "relaxed_in": "r²SCAN", "starting_structure": "a measured one from the Crystallography Open Database"}, "ground_state": {"method": "r²SCAN", "program": "dft", "energy_above_hull_meV_per_atom": 0, "magnetic_order": "none"}, "notes_on_the_results": {"notes": ["The direction of the lowest principal value lies 1° from the normal to b and c.", "The conductivity would be 7% higher without four-phonon scattering, and unchanged in the relaxation-time approximation.", "Our own correction for the longest sound waves, which phono3py's mesh samples poorly, gives 12% of the conductivity.", "The grains' walls are taken to scatter every phonon. The conductivity in grains includes 0.48 W/(m K) of tunnelling, which was calculated again with the walls' scattering added to the modes' widths. The values by axis within one grain include tunnelling.", "By the fitted force constants, the lowest optical mode at Γ is 284 cm⁻¹, with 94% of its kinetic energy on Li; and the lowest mode of the waves that double the cell, at q = (1/2, 0, 0), is 159 cm⁻¹, moving the atoms mostly along b, with 49% of its kinetic energy on N, 36% on Be and 15% on Li. A mode can be low because its atoms are heavy, so these shares needn't show which atom is held most loosely.", "A separate calculation of its harmonic spectrum, by frozen waves, found no imaginary mode at its own wavevectors.", "The remaining notes are on the crystal's structure and ground state.", "Only estimates put some other structures of this formula higher, so one may still be lower. They rest partly on a stored DFT result in the DFT code's r²SCAN+rVV10, shifted by a fit to the scale of the DFT code's r²SCAN, and partly on structures that a learned potential relaxed, and DFT didn't."]}, "run_times": {"this_property": ["Drawing of randomly displaced supercells: 3 s on 4 vCPUs (AMD EPYC).", "r²SCAN single point, 110 runs: from 5 s (36 atoms, 9 k-points) to 16 s (60 atoms, 9 k-points) on 4 vCPUs (AMD EPYC), summing to 17 min.", "r²SCAN single point, 12 runs (60 atoms): from 4 s to 9 s (both of those: 12 k-points) on 16 vCPUs (AMD EPYC), summing to 78 s.", "r²SCAN DFPT permittivity and Born charges with their ground state (12 atoms, 90 k-points, further k-points of its own for the field's response): 8 s on 4 vCPUs (AMD EPYC).", "phono3py and FourPhonon, phonon Boltzmann transport with three-phonon scattering and randomly sampled four-phonon processes, after a fit of force constants to given forces (12 atoms, 693 three-phonon q-points): 5.6 min on 16 vCPUs (AMD EPYC).", "Together these used 3.0 vCPU-hours."]}}